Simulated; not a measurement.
{"formula": "K2B12F12·4H2O", "space_group": "P-1", "property": "relaxed structure and formation energy", "method": {"name": "r²SCAN", "program": "dft", "known_error": "On oxides and halides in our tests, it missed measured formation enthalpies by 0.07 eV per atom and volumes by 1% on average. Its competing phases and elements may have used any of our builds. Put on one zero, their energies agreed within 0.13 meV per atom in nine of ten, but about one magnetic run in fifty ended in another state."}, "notes": ["DFT took every step of the relaxation. No distortion of lower symmetry was looked for, except any that an order of spins or orbitals brings, so the crystal may be unstable against one.", "The hull is built from a list of measured and predicted phases of these elements, in the same method. Most of those were relaxed by a learned potential and then loosely by DFT, which in a few left the potential's cell as it was.", "The formation energy leaves out zero-point energy, which matters with so much hydrogen.", "A label such as K1 counts that element's sites, in the structure's order.", "The gap in r²SCAN is typically 20 to 30% too narrow, by our tests."], "caution": "Some of these results are doubtful; see the notes after them.", "structure": {"cell": {"a": 8.258, "b": 8.464, "c": 13.037, "alpha": 99.85, "beta": 103.02, "gamma": 103.89}, "sites": [["K", "2i", 0.0352, 0.3482, 0.3663], ["K", "2i", 0.4155, 0.1582, 0.1121], ["H", "2i", 0.0231, 0.0015, 0.1843], ["H", "2i", 0.0324, 0.0579, 0.7216], ["H", "2i", 0.0826, 0.3122, 0.6087], ["H", "2i", 0.2476, 0.4587, 0.6314], ["H", "2i", 0.2714, 0.0261, 0.8442], ["H", "2i", 0.4494, 0.1525, 0.8666], ["H", "2i", 0.4614, 0.4248, 0.3358], ["H", "2i", 0.5104, 0.4581, 0.7399], ["B", "2i", 0.0128, 0.5976, 0.1295], ["B", "2i", 0.0707, 0.4075, 0.0991], ["B", "2i", 0.0629, 0.714, 0.0324], ["B", "2i", 0.1556, 0.4079, 0.9851], ["B", "2i", 0.1511, 0.5966, 0.9433], ["B", "2i", 0.2036, 0.5983, 0.085], ["B", "2i", 0.2795, 0.9552, 0.4595], ["B", "2i", 0.3867, 0.7991, 0.4278], ["B", "2i", 0.406, 0.9732, 0.365], ["B", "2i", 0.3875, 0.8773, 0.565], ["B", "2i", 0.4196, 0.1547, 0.4637], ["B", "2i", 0.4071, 0.0961, 0.5879], ["O", "2i", 0.0437, 0.978, 0.7656], ["O", "2i", 0.127, 0.4136, 0.5869], ["O", "2i", 0.3923, 0.0535, 0.8865], ["O", "2i", 0.4742, 0.5491, 0.7156], ["F", "2i", 0.0155, 0.6747, 0.2319], ["F", "2i", 0.1316, 0.3274, 0.1775], ["F", "2i", 0.1003, 0.9208, 0.4293], ["F", "2i", 0.1054, 0.8877, 0.0542], ["F", "2i", 0.2841, 0.3326, 0.9762], ["F", "2i", 0.2713, 0.673, 0.8953], ["F", "2i", 0.2991, 0.6338, 0.375], ["F", "2i", 0.3324, 0.9647, 0.2573], ["F", "2i", 0.2963, 0.7776, 0.6191], ["F", "2i", 0.3283, 0.1687, 0.6578], ["F", "2i", 0.3561, 0.2814, 0.4307], ["F", "2i", 0.3715, 0.6663, 0.1524]], "relaxed_in": "r²SCAN", "before_relaxation": {"source": "a measured one from the Crystallography Open Database", "space_group": "P-1", "cell": {"a": 8.399, "b": 8.598, "c": 12.745, "alpha": 98.83, "beta": 102.06, "gamma": 104.96}, "sites": [["K", "2i", 0.0326, 0.3166, 0.389], ["K", "2i", 0.4238, 0.1556, 0.1173], ["H", "2i", 0.008, 0.024, 0.2013], ["H", "2i", 0.049, 0.051, 0.7348], ["H", "2i", 0.094, 0.3774, 0.6404], ["H", "2i", 0.2293, 0.4811, 0.6392], ["H", "2i", 0.2958, 0.032, 0.8575], ["H", "2i", 0.438, 0.1387, 0.868], ["H", "2i", 0.4578, 0.4358, 0.3206], ["H", "2i", 0.4985, 0.4739, 0.7442], ["B", "2i", 0.0114, 0.6083, 0.1272], ["B", "2i", 0.0589, 0.4157, 0.1084], ["B", "2i", 0.0715, 0.711, 0.0227], ["B", "2i", 0.1476, 0.4001, 0.9929], ["B", "2i", 0.1557, 0.5819, 0.9397], ["B", "2i", 0.1997, 0.5957, 0.0854], ["B", "2i", 0.283, 0.9537, 0.4693], ["B", "2i", 0.384, 0.7994, 0.4342], ["B", "2i", 0.3952, 0.9676, 0.3643], ["B", "2i", 0.3998, 0.8832, 0.5756], ["B", "2i", 0.4172, 0.1501, 0.4632], ["B", "2i", 0.4187, 0.0984, 0.5938], ["O", "2i", 0.0498, 0.9802, 0.7608], ["O", "2i", 0.1304, 0.4444, 0.6083], ["O", "2i", 0.3956, 0.0577, 0.8901], ["O", "2i", 0.489, 0.5522, 0.7214], ["F", "2i", 0.0132, 0.6944, 0.2286], ["F", "2i", 0.1079, 0.3431, 0.1946], ["F", "2i", 0.1075, 0.9164, 0.4485], ["F", "2i", 0.1235, 0.8811, 0.0371], ["F", "2i", 0.2689, 0.3193, 0.989], ["F", "2i", 0.281, 0.6463, 0.89], ["F", "2i", 0.292, 0.6363, 0.3869], ["F", "2i", 0.3156, 0.9566, 0.2559], ["F", "2i", 0.3175, 0.7903, 0.6392], ["F", "2i", 0.3465, 0.1724, 0.6671], ["F", "2i", 0.3493, 0.2719, 0.4308], ["F", "2i", 0.364, 0.6649, 0.1525]]}}, "values": {"formation_energy_eV_per_atom": -1.702, "energy_above_hull_meV_per_atom": 241, "cohesive_energy_eV_per_atom": 4.77, "band_gap_eV": 3.11, "gap_is_direct": true, "least_direct_gap_eV": 3.11, "density_g_per_cm3": 2.02, "volume_Å3_per_atom": 11.01, "magnetic_order": "none", "dimensions_of_bonding": 3, "is_polar": false, "nearest_neighbours_Å": {"H–O": 0.96, "B–F": 1.38, "K–O": 2.66}, "neighbours": {"K1": "3 O (2 at 2.73 and 1 at 2.83 Å) and 4 F at 2.74 to 2.82 Å", "K2": "3 O (1 at 2.66, 1 at 2.85 and 1 at 2.87 Å) and 5 F (4 at 2.67 to 2.84 and 1 at 3.22 Å) [1 more F at 3.64 Å]", "H1, H2, H3, H7 and H8": "1 O at 0.96 to 0.97 Å, facing 1 F at 2.06 to 2.13 Å (O–H···F 142 to 162°)", "H4 and H5": "1 O at 0.98 Å, facing 1 O at 1.84 Å (O–H···O 179°)", "H6": "1 O at 0.97 Å, facing 1 F at 1.95 Å (O–H···F 162°)", "B1, B2, B3, B4, B5, B6, B7, B8, B9, B10, B11 and B12": "1 F at 1.38 to 1.39 Å and 5 B at 1.78 to 1.80 Å", "O1 and O4": "2 H at 0.97 Å (104 to 105° apart) and 1 K at 2.83 to 2.85 Å", "O2 and O3": "2 H at 0.96 to 0.98 Å (104 to 105° apart) and 2 K at 2.66 to 2.87 Å (K–O–K 101 to 102°)", "F1, F3, F10 and F12": "1 B at 1.38 to 1.39 Å", "F2": "1 B at 1.39 Å and 2 K at 2.74 and 3.22 Å", "F4, F5, F6, F7, F8, F9 and F11": "1 B at 1.38 to 1.39 Å and 1 K at 2.67 to 2.84 Å"}, "lowest_mixture_of_other_formulas": [{"formula": "K2B12H12", "space_group": "Fm-3", "share_of_atoms": 0.324, "formation_energy_eV_per_atom": -0.409, "structure_is_from": "the Materials Project"}, {"formula": "BOF", "space_group": "Pca2_1", "share_of_atoms": 0.316, "formation_energy_eV_per_atom": -2.761, "structure_is_from": "our own calculations"}, {"formula": "KBF4", "space_group": "Pnma", "share_of_atoms": 0.166, "formation_energy_eV_per_atom": -3.254, "structure_is_from": "the Materials Project"}, {"formula": "BF3", "space_group": "P2_1/c", "share_of_atoms": 0.133, "formation_energy_eV_per_atom": -2.998, "structure_is_from": "the Materials Project"}, {"formula": "H2", "share_of_atoms": 0.061}], "energy_above_that_mixture_meV_per_atom": 241}, "measured": ["The calculation began from the structure of COD 4103154 (doi:10.1021/ja105522d).", "Measured: volume 11.16 Å³/atom (110 K, diffraction)."], "notes_on_the_results": {"notes": ["The crystal's relaxation moved far from the starting structure.", "The formation energy is relative to bcc K, H₂ molecules, α-rhombohedral B, O₂ molecules and F₂ molecules.", "Another structure of this formula, one from the Materials Project in space group P-1 too, is level with the crystal, and has nearly the same volume.", "No moments survive from a start with parallel spins.", "The band gap is direct, at Γ. The valence bands are as high at the zone-boundary point k = (0, 0.5, −0.5), to within 0.01 eV. Here k is in the reciprocal axes of the conventional cell."]}, "run_times": {"relaxation_and_ground_state": ["The learned potential PET-MAD, first guess at the structure, which DFT may not use (76 atoms): 33 s on 4 vCPUs (AMD EPYC).", "r²SCAN single point, 4 runs (76 atoms): from 13 s (18 k-points, spin-polarised) to 36 s (60 k-points) on 16 vCPUs, summing to 83 s.", "r²SCAN relaxation, 3 runs (76 atoms): from 21 s (18 k-points, 2 steps) to 51 s (12 k-points, 10 steps) on 16 vCPUs (Intel Xeon), summing to 1.9 min.", "r²SCAN single point with band energies, 2 runs (76 atoms, 18 k-points): 17 s (bands at 29 k-points) and 80 s (bands at 95 k-points) on 16 vCPUs.", "Together these used 81 vCPU-minutes."]}}